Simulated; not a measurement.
{"formula": "Al2O3", "space_group": "P2_1/m", "property": "orbital make-up of the electronic states", "method": {"name": "r²SCAN, with Löwdin's projections of the states", "program": "our DFT code", "known_error": "In our tests on 61 crystals, our DFT code and VASP agreed within 0.05 eV on a centre and 1 point on a share nine times in ten, but another choice of orbitals often changes a share by 10 to 60% of itself, and typically moves a centre by 0.1 eV, or by 0.3 for an early metal's d and 0.7 for a metal's p."}, "notes": ["Our DFT code projects the states on free atoms' orbitals, made orthogonal by Löwdin's method, and our own script averages over energy, so counts and shares are approximate.", "A shell's centre is the mean energy of the middle 80% of its filled states, over all its element's atoms, and its marks are the means around their 10% and 90% points. Its count includes its share of the bonds, so a formally empty shell has one too.", "What a shell has below the lowest energy that is counted, as in the 2s bands of N, O and F, is left out, so its count can be short.", "Energies are from the valence-band top, and states are counted down to −12 eV. A shell may have gaps between its marks, so its centre is a mean and needn't be a level. Weight in a distant band can pull a mark far out, and the centre too.", "The shares of the highest filled and the lowest empty state are means over any states that are degenerate with them. Those within 0.3 eV can differ, since a flatter band nearby can outweigh that state.", "The remaining notes are on the crystal's structure and ground state.", "The gap in r²SCAN is typically 20 to 30% too narrow, by our tests."], "caution": "Some of these results are doubtful; see the notes after them.", "values": {"filled_shells": {"Al 3p": {"electrons_per_atom": 0.7, "centre_eV": -4.19, "lower_mark_eV": -6.2, "upper_mark_eV": -2.0}, "O 2p": {"electrons_per_atom": 5.2, "centre_eV": -3.16, "lower_mark_eV": -6.0, "upper_mark_eV": -0.9}}, "shares_within_0.3_eV_of_the_valence_band_top_percent": {"O 2p": 96, "Al 3p": 1, "the rest": 2}, "shares_within_0.3_eV_of_the_conduction_band_bottom_percent": {"Al 3p": 15, "O 2p": 6, "the rest": 79}, "shares_of_the_highest_filled_state_percent": {"O 2p": 97, "Al 3p": 2, "the rest": 2}, "shares_of_the_lowest_empty_state_percent": {"Al 3p": 8, "O 2p": 4, "the rest": 89}}, "structure": {"cell": {"a": 7.397, "b": 2.862, "c": 14.862, "beta": 102.5}, "sites": [["Al", "2e", 0.0049, 0.25, 0.3342], ["Al", "2e", 0.3659, 0.25, 0.6448], ["Al", "2e", 0.4303, 0.25, 0.1788], ["Al", "2e", 0.6349, 0.25, 0.5638], ["Al", "2e", 0.6722, 0.25, 0.9961], ["Al", "2e", 0.9904, 0.25, 0.8561], ["O", "2e", 0.1767, 0.25, 0.9511], ["O", "2e", 0.3639, 0.25, 0.517], ["O", "2e", 0.4312, 0.25, 0.3564], ["O", "2e", 0.4467, 0.25, 0.7696], ["O", "2e", 0.4825, 0.25, 0.0654], ["O", "2e", 0.7608, 0.25, 0.8748], ["O", "2e", 0.7894, 0.25, 0.3583], ["O", "2e", 0.877, 0.25, 0.6228], ["O", "2e", 0.9944, 0.25, 0.2116]], "relaxed_in": "r²SCAN", "starting_structure": "a calculated one from the Alexandria database"}, "ground_state": {"method": "r²SCAN", "program": "our DFT code", "energy_above_hull_meV_per_atom": 93, "magnetic_order": "none"}, "notes_on_the_results": {"notes": ["The rest of the states lies in shells that aren't named, such as most elements' outer s, or in no orbital, as between the atoms. At the conduction-band bottom it is so large that the named shells are a poor description.", "The remaining notes are on the crystal's structure and ground state.", "The crystal lies 93 meV per atom above another structure of this formula, a measured one (COD 2300448) in space group R-3c."]}, "run_times": {"this_property": ["Our DFT code, r²SCAN single point with density of states (30 atoms, 108 k-points, 608-point k-mesh for the density of states): 66 s on 16 vCPUs (Intel Xeon)."]}}